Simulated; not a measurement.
{"series": "on α-cristobalite SiO₂(101) with 4.9 single silanols per nm²: first GeCl₄ binds at O–H and loses Cl as HCl; then H₂O replaces the grafted group's Cl with OH, releasing HCl (three times); and in this step a precursor of Si binds at the grafted group's O–H and loses NMe₂ as HNMe₂", "what_changes": "the rest of the precursor", "about": "These values are gathered from the members' own records, and the series may have further members that aren't given here. A pair of members is compared in the methods that have both. The methods disagree on it if two put it in opposite orders, each by more than any stated margin, and it's otherwise too close to tell if one is within that margin. Signs are counted likewise. A percentage is null where the mean size is within the margin. Agreement between methods doesn't show that they're right.", "quantities": [{"quantity": "the barrier from the lowest earlier minimum on the surface to the saddle, in eV", "methods_and_checks": ["Plane-wave PAW DFT on slabs in VASP 6.6.1, with no zero-point terms. A learned potential proposed the structures, r²SCAN+rVV10 converged them, and any other method is a single point on those. This sort of step missed our check against measurements. Against 4 measured apparent activation energies, of silanes with silica's OH and of water with Al–CH₃, with zero-point terms added, r²SCAN+rVV10 was off by 0.27 eV on average (31% of their mean size), and too low in 2. On the same structures the error was 0.26 eV (30%) in HSE06-D3(BJ), 0.28 eV (33%) in rev-vdW-DF2, 0.48 eV (56%) in RPBE. Of 5 differences over 0.3 eV between those cases, r²SCAN+rVV10 had the right sign in 3, and was off by 0.45 eV (55%) on average. One reference was measured in supercritical CO₂, and one is our slope through two measured rates. No barrier of a metal precursor, or on a nitride, was checked. As a rough test of energies, one molecule's ligand exchanges in r²SCAN+rVV10 released this share of a whole cycle's measured heat, which includes the film's condensation: 72% for Al₂O₃. These checks, and any counts of repeated searches, are from calculations in our DFT code, another code. On our DFT code's structures for 81 cases, VASP's barriers and energies differed from that code's by a mean 0.016 eV in r²SCAN+rVV10 (1.4% of their mean size), by 0.009 eV or less in HSE06-D3(BJ) and RPBE (under 1%), and by 0.031 eV in rev-vdW-DF2 (3%). In the 38 quickest of 64 cases that were repeated whole, r²SCAN+rVV10's values differed by a median 0.013 eV (1%). But three of those searches ended with another path or site, and had values up to fourfold, or 1.5 eV, apart. RPBE has no dispersion term, so can put a state that dispersion binds, as it does a large adsorbed molecule, far too high. The methods' agreement is therefore also counted without it. A value “on a cluster” is a hybrid's on the slab, corrected to the named method on a cluster that is cut from it, and so isn't independent of that hybrid's."], "members": [{"member": "SiH(NMe₂)₃", "note": "Its own record lists a doubt.", "r²SCAN+rVV10": 0.66, "HSE06-D3(BJ)": 0.76, "rev-vdW-DF2": 0.65, "RPBE": 0.58, "ωB97M-V on a cluster": 0.7}, {"member": "SiMe₃(NMe₂)", "r²SCAN+rVV10": 0.59, "CCSD(T) on a cluster": 0.6, "HSE06-D3(BJ)": 0.66, "rev-vdW-DF2": 0.54, "RPBE": 0.7, "ωB97M-V on a cluster": 0.62}], "agreement": {"margin": 0.03, "all methods but RPBE and ωB97M-V on a cluster and CCSD(T) on a cluster": {"on_each_member's_sign": {"agree": 2, "disagree": 0}, "on_each_pair's_order": {"agree": 1, "disagree": 0}}, "all methods": {"on_each_member's_sign": {"agree": 2, "disagree": 0}, "on_each_pair's_order": {"agree": 0, "disagree": 1}}, "HSE06-D3(BJ) against r²SCAN+rVV10": {"on_each_member's_sign": {"agree": 2, "disagree": 0}, "on_each_pair's_order": {"agree": 1, "disagree": 0}, "mean_difference": 0.085, "mean_absolute_difference_as_percent_of_the_mean_size": 13.6, "mean_absolute_difference_in_changes_between_members_as_percent_of_their_mean_size": 42.9}, "rev-vdW-DF2 against r²SCAN+rVV10": {"on_each_member's_sign": {"agree": 2, "disagree": 0}, "on_each_pair's_order": {"agree": 1, "disagree": 0}, "mean_difference": -0.03, "mean_absolute_difference_as_percent_of_the_mean_size": 4.8, "mean_absolute_difference_in_changes_between_members_as_percent_of_their_mean_size": 57.1}, "RPBE against r²SCAN+rVV10": {"on_each_member's_sign": {"agree": 2, "disagree": 0}, "on_each_pair's_order": {"agree": 0, "disagree": 1}, "mean_difference": 0.015, "mean_absolute_difference_as_percent_of_the_mean_size": 15.2, "mean_absolute_difference_in_changes_between_members_as_percent_of_their_mean_size": 271.4}, "ωB97M-V on a cluster against r²SCAN+rVV10": {"on_each_member's_sign": {"agree": 2, "disagree": 0}, "on_each_pair's_order": {"agree": 1, "disagree": 0}, "mean_difference": 0.035, "mean_absolute_difference_as_percent_of_the_mean_size": 5.6, "mean_absolute_difference_in_changes_between_members_as_percent_of_their_mean_size": 14.3}}}, {"quantity": "the largest rise on the whole way from the reactants to the products, any desorption included, in eV", "methods_and_checks": ["Plane-wave PAW DFT on slabs in VASP 6.6.1, with no zero-point terms. A learned potential proposed the structures, r²SCAN+rVV10 converged them, and any other method is a single point on those. This sort of step missed our check against measurements. Against 4 measured apparent activation energies, of silanes with silica's OH and of water with Al–CH₃, with zero-point terms added, r²SCAN+rVV10 was off by 0.27 eV on average (31% of their mean size), and too low in 2. On the same structures the error was 0.26 eV (30%) in HSE06-D3(BJ), 0.28 eV (33%) in rev-vdW-DF2, 0.48 eV (56%) in RPBE. Of 5 differences over 0.3 eV between those cases, r²SCAN+rVV10 had the right sign in 3, and was off by 0.45 eV (55%) on average. One reference was measured in supercritical CO₂, and one is our slope through two measured rates. No barrier of a metal precursor, or on a nitride, was checked. As a rough test of energies, one molecule's ligand exchanges in r²SCAN+rVV10 released this share of a whole cycle's measured heat, which includes the film's condensation: 72% for Al₂O₃. These checks, and any counts of repeated searches, are from calculations in our DFT code, another code. On our DFT code's structures for 81 cases, VASP's barriers and energies differed from that code's by a mean 0.016 eV in r²SCAN+rVV10 (1.4% of their mean size), by 0.009 eV or less in HSE06-D3(BJ) and RPBE (under 1%), and by 0.031 eV in rev-vdW-DF2 (3%). In the 38 quickest of 64 cases that were repeated whole, r²SCAN+rVV10's values differed by a median 0.013 eV (1%). But three of those searches ended with another path or site, and had values up to fourfold, or 1.5 eV, apart. RPBE has no dispersion term, so can put a state that dispersion binds, as it does a large adsorbed molecule, far too high. The methods' agreement is therefore also counted without it. A value “on a cluster” is a hybrid's on the slab, corrected to the named method on a cluster that is cut from it, and so isn't independent of that hybrid's."], "members": [{"member": "SiH(NMe₂)₃", "note": "Its own record lists a doubt.", "r²SCAN+rVV10": 0.66, "HSE06-D3(BJ)": 0.76, "rev-vdW-DF2": 0.65, "RPBE": 0.84, "ωB97M-V on a cluster": 0.7}, {"member": "SiMe₃(NMe₂)", "r²SCAN+rVV10": 0.59, "CCSD(T) on a cluster": 0.6, "HSE06-D3(BJ)": 0.66, "rev-vdW-DF2": 0.54, "RPBE": 0.7, "ωB97M-V on a cluster": 0.62}], "agreement": {"margin": 0.03, "all methods but RPBE and ωB97M-V on a cluster and CCSD(T) on a cluster": {"on_each_member's_sign": {"agree": 2, "disagree": 0}, "on_each_pair's_order": {"agree": 1, "disagree": 0}}, "all methods": {"on_each_member's_sign": {"agree": 2, "disagree": 0}, "on_each_pair's_order": {"agree": 1, "disagree": 0}}, "HSE06-D3(BJ) against r²SCAN+rVV10": {"on_each_member's_sign": {"agree": 2, "disagree": 0}, "on_each_pair's_order": {"agree": 1, "disagree": 0}, "mean_difference": 0.085, "mean_absolute_difference_as_percent_of_the_mean_size": 13.6, "mean_absolute_difference_in_changes_between_members_as_percent_of_their_mean_size": 42.9}, "rev-vdW-DF2 against r²SCAN+rVV10": {"on_each_member's_sign": {"agree": 2, "disagree": 0}, "on_each_pair's_order": {"agree": 1, "disagree": 0}, "mean_difference": -0.03, "mean_absolute_difference_as_percent_of_the_mean_size": 4.8, "mean_absolute_difference_in_changes_between_members_as_percent_of_their_mean_size": 57.1}, "RPBE against r²SCAN+rVV10": {"on_each_member's_sign": {"agree": 2, "disagree": 0}, "on_each_pair's_order": {"agree": 1, "disagree": 0}, "mean_difference": 0.145, "mean_absolute_difference_as_percent_of_the_mean_size": 23.2, "mean_absolute_difference_in_changes_between_members_as_percent_of_their_mean_size": 100.0}, "ωB97M-V on a cluster against r²SCAN+rVV10": {"on_each_member's_sign": {"agree": 2, "disagree": 0}, "on_each_pair's_order": {"agree": 1, "disagree": 0}, "mean_difference": 0.035, "mean_absolute_difference_as_percent_of_the_mean_size": 5.6, "mean_absolute_difference_in_changes_between_members_as_percent_of_their_mean_size": 14.3}}}, {"quantity": "the saddle's energy from the gas, in eV", "methods_and_checks": ["Plane-wave PAW DFT on slabs in VASP 6.6.1, with no zero-point terms. A learned potential proposed the structures, r²SCAN+rVV10 converged them, and any other method is a single point on those. This sort of step missed our check against measurements. Against 4 measured apparent activation energies, of silanes with silica's OH and of water with Al–CH₃, with zero-point terms added, r²SCAN+rVV10 was off by 0.27 eV on average (31% of their mean size), and too low in 2. On the same structures the error was 0.26 eV (30%) in HSE06-D3(BJ), 0.28 eV (33%) in rev-vdW-DF2, 0.48 eV (56%) in RPBE. Of 5 differences over 0.3 eV between those cases, r²SCAN+rVV10 had the right sign in 3, and was off by 0.45 eV (55%) on average. One reference was measured in supercritical CO₂, and one is our slope through two measured rates. No barrier of a metal precursor, or on a nitride, was checked. As a rough test of energies, one molecule's ligand exchanges in r²SCAN+rVV10 released this share of a whole cycle's measured heat, which includes the film's condensation: 72% for Al₂O₃. These checks, and any counts of repeated searches, are from calculations in our DFT code, another code. On our DFT code's structures for 81 cases, VASP's barriers and energies differed from that code's by a mean 0.016 eV in r²SCAN+rVV10 (1.4% of their mean size), by 0.009 eV or less in HSE06-D3(BJ) and RPBE (under 1%), and by 0.031 eV in rev-vdW-DF2 (3%). In the 38 quickest of 64 cases that were repeated whole, r²SCAN+rVV10's values differed by a median 0.013 eV (1%). But three of those searches ended with another path or site, and had values up to fourfold, or 1.5 eV, apart. RPBE has no dispersion term, so can put a state that dispersion binds, as it does a large adsorbed molecule, far too high. The methods' agreement is therefore also counted without it. A value “on a cluster” is a hybrid's on the slab, corrected to the named method on a cluster that is cut from it, and so isn't independent of that hybrid's."], "members": [{"member": "SiH(NMe₂)₃", "note": "Its own record lists a doubt.", "r²SCAN+rVV10": -0.57, "HSE06-D3(BJ)": -0.43, "rev-vdW-DF2": -0.48, "RPBE": 0.84, "ωB97M-V on a cluster": -0.51}, {"member": "SiMe₃(NMe₂)", "r²SCAN+rVV10": -0.4, "CCSD(T) on a cluster": -0.4, "HSE06-D3(BJ)": -0.32, "rev-vdW-DF2": -0.41, "RPBE": 0.69, "ωB97M-V on a cluster": -0.38}], "agreement": {"margin": 0.03, "all methods but RPBE and ωB97M-V on a cluster and CCSD(T) on a cluster": {"on_each_member's_sign": {"agree": 2, "disagree": 0}, "on_each_pair's_order": {"agree": 1, "disagree": 0}}, "all methods": {"on_each_member's_sign": {"agree": 0, "disagree": 2}, "on_each_pair's_order": {"agree": 0, "disagree": 1}}, "HSE06-D3(BJ) against r²SCAN+rVV10": {"on_each_member's_sign": {"agree": 2, "disagree": 0}, "on_each_pair's_order": {"agree": 1, "disagree": 0}, "mean_difference": 0.11, "mean_absolute_difference_as_percent_of_the_mean_size": 22.7, "mean_absolute_difference_in_changes_between_members_as_percent_of_their_mean_size": 35.3}, "rev-vdW-DF2 against r²SCAN+rVV10": {"on_each_member's_sign": {"agree": 2, "disagree": 0}, "on_each_pair's_order": {"agree": 1, "disagree": 0}, "mean_difference": 0.04, "mean_absolute_difference_as_percent_of_the_mean_size": 10.3, "mean_absolute_difference_in_changes_between_members_as_percent_of_their_mean_size": 58.8}, "RPBE against r²SCAN+rVV10": {"on_each_member's_sign": {"agree": 0, "disagree": 2}, "on_each_pair's_order": {"agree": 0, "disagree": 1}, "mean_difference": 1.25, "mean_absolute_difference_as_percent_of_the_mean_size": 257.7, "mean_absolute_difference_in_changes_between_members_as_percent_of_their_mean_size": 188.2}, "ωB97M-V on a cluster against r²SCAN+rVV10": {"on_each_member's_sign": {"agree": 2, "disagree": 0}, "on_each_pair's_order": {"agree": 1, "disagree": 0}, "mean_difference": 0.04, "mean_absolute_difference_as_percent_of_the_mean_size": 8.2, "mean_absolute_difference_in_changes_between_members_as_percent_of_their_mean_size": 23.5}}}, {"quantity": "the adsorption energy, in eV", "methods_and_checks": ["Plane-wave PAW DFT on slabs in VASP 6.6.1, with no zero-point terms. A learned potential proposed the structures, r²SCAN+rVV10 converged them, and any other method is a single point on those. This sort of step missed our check against measurements. Against 4 measured apparent activation energies, of silanes with silica's OH and of water with Al–CH₃, with zero-point terms added, r²SCAN+rVV10 was off by 0.27 eV on average (31% of their mean size), and too low in 2. On the same structures the error was 0.26 eV (30%) in HSE06-D3(BJ), 0.28 eV (33%) in rev-vdW-DF2, 0.48 eV (56%) in RPBE. Of 5 differences over 0.3 eV between those cases, r²SCAN+rVV10 had the right sign in 3, and was off by 0.45 eV (55%) on average. One reference was measured in supercritical CO₂, and one is our slope through two measured rates. No barrier of a metal precursor, or on a nitride, was checked. As a rough test of energies, one molecule's ligand exchanges in r²SCAN+rVV10 released this share of a whole cycle's measured heat, which includes the film's condensation: 72% for Al₂O₃. These checks, and any counts of repeated searches, are from calculations in our DFT code, another code. On our DFT code's structures for 81 cases, VASP's barriers and energies differed from that code's by a mean 0.016 eV in r²SCAN+rVV10 (1.4% of their mean size), by 0.009 eV or less in HSE06-D3(BJ) and RPBE (under 1%), and by 0.031 eV in rev-vdW-DF2 (3%). In the 38 quickest of 64 cases that were repeated whole, r²SCAN+rVV10's values differed by a median 0.013 eV (1%). But three of those searches ended with another path or site, and had values up to fourfold, or 1.5 eV, apart. RPBE has no dispersion term, so can put a state that dispersion binds, as it does a large adsorbed molecule, far too high. The methods' agreement is therefore also counted without it. A value “on a cluster” is a hybrid's on the slab, corrected to the named method on a cluster that is cut from it, and so isn't independent of that hybrid's."], "members": [{"member": "SiH(NMe₂)₃", "note": "Its own record lists a doubt.", "r²SCAN+rVV10": -1.23, "HSE06-D3(BJ)": -1.18, "rev-vdW-DF2": -1.13, "RPBE": 0.26, "ωB97M-V on a cluster": -1.21}, {"member": "SiMe₃(NMe₂)", "r²SCAN+rVV10": -0.98, "CCSD(T) on a cluster": -1.0, "HSE06-D3(BJ)": -0.99, "rev-vdW-DF2": -0.95, "RPBE": 0.0, "ωB97M-V on a cluster": -0.99}], "agreement": {"margin": 0.03, "all methods but RPBE and ωB97M-V on a cluster and CCSD(T) on a cluster": {"on_each_member's_sign": {"agree": 2, "disagree": 0}, "on_each_pair's_order": {"agree": 1, "disagree": 0}}, "all methods": {"on_each_member's_sign": {"agree": 0, "disagree": 1, "too_close_to_tell": 1}, "on_each_pair's_order": {"agree": 0, "disagree": 1}}, "HSE06-D3(BJ) against r²SCAN+rVV10": {"on_each_member's_sign": {"agree": 2, "disagree": 0}, "on_each_pair's_order": {"agree": 1, "disagree": 0}, "mean_difference": 0.02, "mean_absolute_difference_as_percent_of_the_mean_size": 2.7, "mean_absolute_difference_in_changes_between_members_as_percent_of_their_mean_size": 24.0}, "rev-vdW-DF2 against r²SCAN+rVV10": {"on_each_member's_sign": {"agree": 2, "disagree": 0}, "on_each_pair's_order": {"agree": 1, "disagree": 0}, "mean_difference": 0.065, "mean_absolute_difference_as_percent_of_the_mean_size": 5.9, "mean_absolute_difference_in_changes_between_members_as_percent_of_their_mean_size": 28.0}, "RPBE against r²SCAN+rVV10": {"on_each_member's_sign": {"agree": 0, "disagree": 1, "too_close_to_tell": 1}, "on_each_pair's_order": {"agree": 0, "disagree": 1}, "mean_difference": 1.23, "mean_absolute_difference_as_percent_of_the_mean_size": 111.8, "mean_absolute_difference_in_changes_between_members_as_percent_of_their_mean_size": 204.0}, "ωB97M-V on a cluster against r²SCAN+rVV10": {"on_each_member's_sign": {"agree": 2, "disagree": 0}, "on_each_pair's_order": {"agree": 1, "disagree": 0}, "mean_difference": 0.005, "mean_absolute_difference_as_percent_of_the_mean_size": 1.4, "mean_absolute_difference_in_changes_between_members_as_percent_of_their_mean_size": 12.0}}}, {"quantity": "the reaction energy, in eV", "methods_and_checks": ["Plane-wave PAW DFT on slabs in VASP 6.6.1, with no zero-point terms. A learned potential proposed the structures, r²SCAN+rVV10 converged them, and any other method is a single point on those. This sort of step missed our check against measurements. Against 4 measured apparent activation energies, of silanes with silica's OH and of water with Al–CH₃, with zero-point terms added, r²SCAN+rVV10 was off by 0.27 eV on average (31% of their mean size), and too low in 2. On the same structures the error was 0.26 eV (30%) in HSE06-D3(BJ), 0.28 eV (33%) in rev-vdW-DF2, 0.48 eV (56%) in RPBE. Of 5 differences over 0.3 eV between those cases, r²SCAN+rVV10 had the right sign in 3, and was off by 0.45 eV (55%) on average. One reference was measured in supercritical CO₂, and one is our slope through two measured rates. No barrier of a metal precursor, or on a nitride, was checked. As a rough test of energies, one molecule's ligand exchanges in r²SCAN+rVV10 released this share of a whole cycle's measured heat, which includes the film's condensation: 72% for Al₂O₃. These checks, and any counts of repeated searches, are from calculations in our DFT code, another code. On our DFT code's structures for 81 cases, VASP's barriers and energies differed from that code's by a mean 0.016 eV in r²SCAN+rVV10 (1.4% of their mean size), by 0.009 eV or less in HSE06-D3(BJ) and RPBE (under 1%), and by 0.031 eV in rev-vdW-DF2 (3%). In the 38 quickest of 64 cases that were repeated whole, r²SCAN+rVV10's values differed by a median 0.013 eV (1%). But three of those searches ended with another path or site, and had values up to fourfold, or 1.5 eV, apart. RPBE has no dispersion term, so can put a state that dispersion binds, as it does a large adsorbed molecule, far too high. The methods' agreement is therefore also counted without it. A value “on a cluster” is a hybrid's on the slab, corrected to the named method on a cluster that is cut from it, and so isn't independent of that hybrid's."], "members": [{"member": "SiH(NMe₂)₃", "note": "Its own record lists a doubt.", "r²SCAN+rVV10": -1.19, "HSE06-D3(BJ)": -1.18, "rev-vdW-DF2": -1.1, "RPBE": -0.49}, {"member": "SiMe₃(NMe₂)", "r²SCAN+rVV10": -1.03, "CCSD(T) on a cluster": -1.06, "HSE06-D3(BJ)": -1.02, "rev-vdW-DF2": -0.94, "RPBE": -0.5, "ωB97M-V on a cluster": -1.04}], "agreement": {"margin": 0.03, "all methods but RPBE and CCSD(T) on a cluster and ωB97M-V on a cluster": {"on_each_member's_sign": {"agree": 2, "disagree": 0}, "on_each_pair's_order": {"agree": 1, "disagree": 0}}, "all methods": {"on_each_member's_sign": {"agree": 2, "disagree": 0}, "on_each_pair's_order": {"agree": 0, "disagree": 0, "too_close_to_tell": 1}}, "HSE06-D3(BJ) against r²SCAN+rVV10": {"on_each_member's_sign": {"agree": 2, "disagree": 0}, "on_each_pair's_order": {"agree": 1, "disagree": 0}, "mean_difference": 0.01, "mean_absolute_difference_as_percent_of_the_mean_size": 0.9, "mean_absolute_difference_in_changes_between_members_as_percent_of_their_mean_size": 0.0}, "rev-vdW-DF2 against r²SCAN+rVV10": {"on_each_member's_sign": {"agree": 2, "disagree": 0}, "on_each_pair's_order": {"agree": 1, "disagree": 0}, "mean_difference": 0.09, "mean_absolute_difference_as_percent_of_the_mean_size": 8.1, "mean_absolute_difference_in_changes_between_members_as_percent_of_their_mean_size": 0.0}, "RPBE against r²SCAN+rVV10": {"on_each_member's_sign": {"agree": 2, "disagree": 0}, "on_each_pair's_order": {"agree": 0, "disagree": 0, "too_close_to_tell": 1}, "mean_difference": 0.615, "mean_absolute_difference_as_percent_of_the_mean_size": 55.4, "mean_absolute_difference_in_changes_between_members_as_percent_of_their_mean_size": 106.3}}}]}